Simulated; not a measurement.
{"formula": "Fe6Ga2C", "space_group": "P4/mmm", "property": "plasma frequency and Fermi velocity", "method": {"name": "r²SCAN", "program": "The DFT code and BoltzTraP2 26.3.1", "known_error": "In our tests on 28 metals, its plasma frequencies missed the measured ones by 13% in the median and were mostly too high, most of all in the magnets Fe and FeSn, at 1.7 and 2.6 times the measured."}, "notes": ["BoltzTraP2 interpolated the bands from 450 irreducible k-points. The sums over the Fermi surface are at 300 K, without spin–orbit coupling. The plasma frequency is Drude's, unscreened. All electrons are taken to have one mean free path λ, which isn't calculated. Correlations that make electrons heavier are left out.", "These are the figures of the magnetic order that is given, and can change much with that order.", "The remaining notes are on the crystal's structure and ground state.", "r²SCAN puts the magnetic metals Cr, Fe and Co too low in energy beside many of their compounds, so one that has been made can seem unstable, most of all where that element is among its competing phases.", "r²SCAN can give a metal moments that are too large, or that the real one lacks, and can choose the wrong order."], "caution": "The crystal's structure or ground state is in some doubt; see the notes after the results.", "structure": {"cell": {"a": 3.861, "c": 7.021}, "sites": [["Fe", "2e", 0, 0.5, 0.5], ["Fe", "2f", 0, 0.5, 0], ["Fe", "2g", 0, 0, 0.2769], ["Ga", "2h", 0.5, 0.5, 0.2541], ["C", "1a", 0, 0, 0]], "relaxed_in": "r²SCAN", "starting_structure": "a calculated one from the Materials Project"}, "values": {"plasma_frequency_eV": 2.74, "rms_fermi_velocity_1e5_m_per_s": 2.56, "resistivity_times_mean_free_path_1e-16_ohm_m2": 18.9, "lowest_plasma_frequency_eV": 1.85, "highest_plasma_frequency_eV": 3.09, "resistivity_times_mean_free_path_along_best_axis_1e-16_ohm_m2": 15.9, "resistivity_times_mean_free_path_along_worst_axis_1e-16_ohm_m2": 30.9, "spin_polarisation_of_current_percent": 11}, "ground_state": {"method": "r²SCAN", "program": "dft", "energy_above_hull_meV_per_atom": 105, "magnetic_order": "ferrimagnetic"}, "notes_on_the_results": {"notes": ["The plasma frequency is 3.09 eV in the ab plane and 1.85 along c, with a root mean square of 2.74.", "The resistivity times λ is 15.9 × 10⁻¹⁶ Ω m² in the ab plane and 30.9 along c, with a harmonic mean of 18.9.", "The mean plasma frequency is 2.04 eV for the majority spin and 1.82 eV for the minority spin, which add in squares. In these sums the two spins have 0.24 and 0.27 states per eV and atom, with root-mean-square velocities of 2.78 and 2.35 × 10⁵ m/s. With one relaxation time, the current's spin polarisation is 11%, in favour of the majority spin.", "The remaining notes are on the crystal's structure and ground state.", "Against the structure on which the magnetic orders were first compared, the lowest one's relaxation strains the crystal by up to 3.4%."]}, "run_times": {"this_property": ["r²SCAN single point with band energies, 5 runs (9 atoms, 810 k-points, spin-polarised): from 13 s (bands at 84 k-points) to 23 s (bands at 450 k-points) on 16 vCPUs (AMD EPYC), summing to 86 s.", "BoltzTraP2, band interpolation and Boltzmann transport, 3 runs (9 atoms, 12 bands): from 5 s (192 irreducible k-points) to 9 s (450 irreducible k-points) on 4 vCPUs (AMD EPYC), summing to 20 s.", "Together these used 24 vCPU-minutes."]}}